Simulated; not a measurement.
{"formula": "Ce4AmN5", "space_group": "I4/mmm", "property": "magnetic ground state among collinear orders", "method": {"name": "r²SCAN", "program": "dft", "known_error": "On compounds of Ce, Yb and the actinides in our tests, it told rightly whether a magnet has a net moment or is an antiferromagnet in 29 of 41, and gave moments to 30 of 43 that have no magnetic order."}, "notes": ["The moments are spins alone, and a site's is that within a sphere whose radius is about 0.4 of its atom's shortest bond.", "A label such as Ce1 counts that element's sites, in the structure's order.", "The values with spin–orbit coupling rest on a further run, with no atom moved and the spins started along c. All the others leave it out.", "The polarisation is averaged over about 0.1 eV.", "Nearly all the compounds of Am from which the hull is built are copies of like elements' compounds, so a missing competing phase is likelier than usual.", "r²SCAN leaves the 4f electron of trivalent Ce at the Fermi level, which can make an insulator a metal. A partly filled 4f shell has several states in r²SCAN, and a calculation can end in one that is up to 0.1 eV per atom above the lowest.", "A partly filled 5f shell has several states in r²SCAN, and a calculation can end in one that is up to 0.1 eV per atom above the lowest, with another gap and another ranking of the magnetic orders. In our tests, r²SCAN's volumes for metals with moments on americium ran from 4 to 15% too large. In our tests against measurement, r²SCAN bound trivalent americium too weakly, by about 0.8 eV for each Am atom, and tetravalent by 0.4. So it can make americium divalent where it really isn't.", "The moments on americium are the spins alone, without the orbital moment. In trivalent americium, the usual kind, the orbital moment cancels the spin, so americium may really have no moment.", "DFT can miss strong correlation in the 5f bands of americium, so the real states at the Fermi level may be quite different.", "r²SCAN can give a metal moments that are too large, or that the real one lacks, and can choose the wrong order.", "The moment on Ce is the spin alone, without the orbital moment, which opposes the spin and is usually larger."], "caution": "Some of these results are doubtful; see the notes after them.", "structure": {"cell": {"a": 3.581, "c": 25.331}, "sites": [["Ce", "4e", 0, 0, 0.1995], ["Ce", "4e", 0, 0, 0.4015], ["Am", "2a", 0, 0, 0], ["N", "2b", 0, 0, 0.5], ["N", "4e", 0, 0, 0.1011], ["N", "4e", 0, 0, 0.3008]], "relaxed_in": "r²SCAN", "starting_structure": "a guess, made by putting other elements into another crystal's structure, with its cell estimated from like compounds, by learned potentials and a fit to DFT's volumes"}, "values": {"magnetic_order": "ferromagnetic", "kind_of_order_is_decided_in_this_method": false, "net_moment_μB_per_formula_unit": 8.92, "magnetisation_T": 0.64, "site_moments_μB": {"Ce1": 0.58, "Ce2": 0.54, "Am": 5.72, "N1": -0.23, "N2": -0.09, "N3": -0.05}, "spin_polarisation_at_fermi_level_percent": 70, "with_spin_orbit": {"sizes_of_spin_moments_μB": {"Ce": 0.53, "Am": 5.48, "N": {"from": 0.05, "to": 0.21}}, "net_spin_moment_μB_per_formula_unit": 8.55}, "without_it_on_the_same_k_points": {"sizes_of_spin_moments_μB": {"Ce": 0.55, "Am": 5.72, "N": {"from": 0.05, "to": 0.23}}, "net_spin_moment_μB_per_formula_unit": 8.87}, "list_of_orders": [{"order": "parallel spins", "energy_meV_per_magnetic_atom": 0}, {"order": "spins opposed in none of the Am–Am pairs at 3.58 Å, none at 5.06 Å, all of the Ce1–Ce2 pairs at 3.60 Å and none of the Ce1–Ce1 pairs at 3.60 Å", "energy_meV_per_magnetic_atom": 1.0}, {"order": "spins opposed in none of the Am–Am pairs at 3.58 Å, none at 5.06 Å, none of the Ce1–Ce2 pairs at 3.60 Å and all of the Ce1–Ce1 pairs at 3.60 Å", "energy_meV_per_magnetic_atom": 2.7}, {"order": "Am opposed to Ce", "energy_meV_per_magnetic_atom": 17.1}, {"order": "spins opposed in half of the Am–Am pairs at 3.58 Å, all at 5.06 Å, half of the Ce1–Ce2 pairs at 3.60 Å and half of the Ce1–Ce1 pairs at 3.60 Å (0.4 μB on Ce)", "energy_meV_per_magnetic_atom": 27}]}, "ground_state": {"method": "r²SCAN", "program": "dft", "energy_above_hull_meV_per_atom": 2}, "notes_on_the_results": {"notes": ["By their coarse meshes of k-points, the list's energies can be several meV off.", "The magnetic order is undecided, since the lowest states are too close to rank with confidence. One of them has a net moment of 6.2 μB per formula unit, and the values are for another. The pairs of Am spins that N bridges at over 140° are Am–N–Am at 5.06 Å (180°).", "This is the lowest state found from 24 collinear starts. The list's distances and energies, per Ce or Am atom, are from rougher runs with fewer k-points, on the structure relaxed from parallel spins. With the full k-points, and relaxed only where that promised a gain, the best other state lies 0.4 meV per Ce or Am atom higher. The list leaves out further states, from +5.2 up."]}}